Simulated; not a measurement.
{"material": "amorphous SiO₂/largely crystalline HfO₂ with an oxide layer of 50% Ga and 50% Sc", "family": "dipole layers between amorphous silica and largely crystalline hafnia", "design": {"dopant": "Ga", "codopant": "Sc", "share": 50}, "added_cations_1e14_per_cm2": {"Ga": 3.63, "Sc": 3.63}, "method": "Learned potentials made this structure. NEP89 quenched the two films, and PET-MAD relaxed them, and then, with every mass set to 25 u, melted the middle of the stack at 5000 K, held it at 3200 K for 4.5 ps, cooled it to 1400 K in 9 ps and then to 100 K, and relaxed it. r²SCAN at 500 eV (PAW, Γ point, dipole correction) then relaxed it for up to 12 steps, towards 0.12 eV/Å. Atoms tagged 0 stayed where the potentials put them, and those tagged 2 moved as one body. The undoped stacks' and crystalline oxides' values were calculated beforehand in the DFT code, with the same PAW files. A threshold shift is the vacuum step of a blank, which is the same stack with a layer of HfO₂, less this stack's.", "check_against_measurements": "This method missed its check: for six elements, differences between mean shifts were 0.32 V off, where 0.25 was allowed and predicting no change gives 0.44. That supports a large change's direction, and not its size. The other quantities are unchecked. No measured shift was compared for Ga. Measured with Sc alone, in other stacks: −0.05 V for a whole film of its oxide, with fixed charge taken out (Adachi et al., ECS Transactions 11(4), 157, 2007).", "limits": "There is no silicon channel, gate metal or fixed charge, and the layer was put at the interface by hand. The potentials have no explicit long-range electrostatics. PET-MAD's energies favour large dipoles more than r²SCAN's do, so it probably exaggerates differences between layers. The slab's free faces can set its gap. The melt's height is fixed by an assumed volume for each oxide, which the added thickness mostly repeats.", "note": "This is one small glass. Its step scatters from glass to glass by 0.6 to 1.2 V, depending on the layer, so only the mean of many is a prediction. A state's shares are as the DFT code divides it among the atoms, and another division would give other shares.", "zero_of_the_shifts": "The blank only adds HfO₂ to HfO₂, which should shift nothing, yet its vacuum step lies 0.26 ± 0.05 V from that of the stack with no layer, for an unknown cause. So the zero of these shifts is unsure by about that much, and those from the blank were mostly more negative than the measured ones. This layer's mean shift is negative from the blank and positive from the stack with no layer, so the calculation doesn't show which way it moves a threshold.", "threshold_shift_of_all_cells_V": {"mean": -0.052, "standard_error": 0.061, "cells": 126, "mean_from_the_stack_with_no_layer": 0.207}, "r2SCAN": {"vacuum_step_hafnia_less_silica_eV": -1.721, "slab_gap_eV": 3.677, "highest_filled_state_shares": {"O": 0.95, "Si": 0.02, "Hf": 0.02, "Ga": 0.0, "Sc": 0.01}, "lowest_empty_state_shares": {"O": 0.48, "Si": 0.01, "Hf": 0.2, "Ga": 0.28, "Sc": 0.03}, "threshold_shift_V": -0.12, "largest_force_left_eV_per_angstrom": 0.08, "dopants": {"Ga": {"effective_coordination_number": 4.4, "oxygen_bond_angstrom": 1.916, "share_of_its_oxygens_on_Si": 0.12, "share_of_its_oxygens_on_Hf": 0.94}, "Sc": {"effective_coordination_number": 4.51, "oxygen_bond_angstrom": 2.045, "share_of_its_oxygens_on_Si": 0.5, "share_of_its_oxygens_on_Hf": 0.61}}, "Si_O_Si_bridges": 39, "oxygens_on_one_Si": 18, "O_O_bonds": 0}, "structure_from_the_learned_potentials": {"cell_angstrom": [10.5, 10.5, 29.0], "elements": "O Si O Si O O Si Si O Si O Si O O O O Si O O O O Si Si O O O Si O O O O O Si O O O O Si O O O O Si O O Si Si Si O O O Si O O Si O O O O O O Si Si O O O O O Si Si Si Si O Hf O O Hf O O O Hf Hf O O O Hf O Hf O Hf O O Hf O O O O Hf O O O O O Hf Hf O O Hf Hf O O Hf Hf O Hf O O Hf O O O O O O O O Hf O Hf O Hf O O O O O O Hf O O O Hf Hf Hf O O O O O O Ga Ga Ga Sc Ga Sc Sc O O Sc O O O O", "tags": "00111000011111000101011110011001010101110110101111110011011000000000001111222222211212111121222212111111212122222222212111122221112212121111211111111111111111111111", "positions_angstrom": [[10.264, 2.8, 5.701], [2.263, 7.018, 7.245], [4.091, 9.039, 10.17], [7.202, 10.13, 12.552], [3.765, 6.534, 11.008], [3.798, 2.827, 8.49], [10.419, 5.594, 7.74], [8.931, 3.667, 6.209], [3.517, 6.931, 6.242], [0.871, 9.635, 18.7], [4.794, 1.192, 10.387], [3.888, 2.511, 10.065], [9.552, 8.995, 10.049], [9.85, 10.062, 18.164], [2.628, 7.058, 8.826], [5.298, 7.05, 8.066], [6.586, 6.3, 8.658], [7.944, 3.315, 12.684], [7.691, 7.498, 8.723], [0.593, 0.096, 11.33], [1.378, 5.684, 7.062], [8.964, 2.251, 11.9], [7.269, 3.243, 14.155], [9.178, 2.549, 10.285], [8.118, 0.891, 12.096], [4.754, 1.205, 6.549], [3.985, 2.627, 6.886], [6.362, 9.723, 11.197], [10.376, 2.254, 12.778], [5.816, 10.239, 8.519], [1.142, 0.468, 6.331], [2.472, 2.923, 13.642], [9.658, 3.0, 8.771], [0.911, 7.483, 15.285], [2.437, 2.69, 6.337], [10.224, 10.4, 14.989], [10.167, 6.987, 8.517], [7.645, 6.216, 14.451], [4.493, 3.876, 10.67], [8.77, 7.015, 15.299], [7.506, 3.908, 5.423], [2.265, 10.251, 18.033], [5.272, 10.162, 10.081], [3.308, 9.922, 7.641], [8.181, 6.2, 12.956], [5.055, 7.336, 6.479], [0.609, 9.466, 10.22], [9.088, 7.556, 9.539], [6.182, 5.806, 10.174], [6.075, 10.395, 13.773], [3.081, 0.226, 13.164], [4.908, 5.376, 11.114], [1.452, 8.335, 6.737], [1.031, 9.946, 8.737], [3.077, 7.766, 10.205], [2.469, 2.236, 10.75], [5.306, 8.948, 6.255], [1.643, 8.307, 10.745], [5.061, 5.151, 12.728], [5.923, 6.235, 5.613], [10.247, 4.506, 8.923], [1.723, 9.815, 7.316], [6.281, 4.722, 6.184], [6.855, 5.044, 7.674], [4.933, 3.802, 6.256], [8.547, 2.899, 7.592], [9.44, 5.187, 6.519], [0.447, 2.175, 8.186], [0.943, 2.064, 6.616], [4.836, 10.209, 7.213], [1.674, 7.043, 13.893], [9.63, 6.191, 12.226], [0.559, 5.566, 19.994], [1.764, 1.326, 12.32], [0.626, 6.545, 23.513], [0.621, 8.986, 23.575], [9.376, 2.598, 23.152], [2.372, 6.594, 21.555], [4.122, 6.544, 23.512], [2.373, 1.346, 21.571], [2.372, 7.84, 23.144], [3.967, 4.167, 14.035], [6.186, 6.87, 14.7], [9.372, 9.319, 21.762], [4.369, 10.496, 15.934], [5.875, 2.598, 23.152], [4.338, 2.682, 19.369], [5.846, 1.199, 19.3], [9.263, 4.89, 18.019], [2.342, 6.518, 19.37], [5.87, 6.598, 21.554], [5.676, 2.136, 17.276], [0.625, 5.181, 22.037], [2.373, 4.064, 21.755], [7.624, 8.987, 23.577], [0.624, 3.743, 23.571], [7.74, 0.106, 19.748], [9.373, 7.842, 23.145], [5.75, 9.967, 18.197], [5.849, 4.947, 17.955], [3.96, 8.031, 16.107], [4.213, 4.688, 15.983], [4.074, 5.511, 19.92], [9.266, 6.486, 19.473], [4.123, 10.433, 22.053], [9.818, 2.076, 17.332], [9.376, 6.594, 21.558], [0.7, 3.721, 17.643], [7.624, 10.434, 22.055], [5.875, 4.069, 21.758], [7.624, 1.301, 23.53], [2.374, 2.596, 23.153], [0.623, 10.433, 22.054], [9.377, 4.064, 21.753], [7.627, 5.181, 22.034], [0.627, 1.299, 23.529], [4.121, 8.985, 23.573], [9.455, 1.399, 19.299], [4.124, 1.299, 23.528], [0.222, 7.274, 12.942], [4.074, 0.269, 19.961], [0.183, 4.353, 15.744], [2.557, 2.876, 17.636], [5.874, 9.323, 21.765], [7.627, 3.743, 23.568], [5.874, 1.35, 21.571], [5.872, 7.841, 23.144], [1.562, 5.624, 17.698], [7.749, 9.068, 18.188], [4.018, 7.733, 18.758], [4.123, 5.18, 22.036], [2.372, 9.319, 21.762], [7.547, 5.356, 19.898], [9.374, 1.345, 21.572], [0.761, 0.18, 19.975], [7.622, 6.546, 23.508], [2.201, 5.486, 13.92], [2.578, 1.587, 19.417], [7.568, 7.856, 19.797], [0.643, 2.632, 19.438], [4.123, 3.742, 23.569], [5.783, 6.669, 19.43], [6.091, 0.936, 15.656], [5.172, 6.55, 16.318], [5.664, 2.815, 14.328], [2.857, 7.999, 13.495], [9.15, 6.536, 10.756], [8.198, 9.011, 13.119], [10.387, 4.818, 12.359], [7.49, 4.655, 14.949], [4.048, 9.313, 17.531], [9.215, 0.962, 15.98], [4.42, 3.521, 17.611], [0.714, 3.936, 13.851], [7.547, 4.175, 18.414], [4.042, 9.432, 14.176], [10.308, 6.34, 16.477], [9.272, 7.584, 17.82], [6.446, 7.458, 17.572], [9.704, 8.686, 14.297], [7.672, 2.519, 19.137], [7.682, 10.438, 16.507], [1.052, 8.112, 19.14], [7.925, 2.042, 15.046]]}, "structure_after_r2SCAN": {"cell_angstrom": [10.5, 10.5, 29.0], "elements": "O Si O Si O O Si Si O Si O Si O O O O Si O O O O Si Si O O O Si O O O O O Si O O O O Si O O O O Si O O Si Si Si O O O Si O O Si O O O O O O Si Si O O O O O Si Si Si Si O Hf O O Hf O O O Hf Hf O O O Hf O Hf O Hf O O Hf O O O O Hf O O O O O Hf Hf O O Hf Hf O O Hf Hf O Hf O O Hf O O O O O O O O Hf O Hf O Hf O O O O O O Hf O O O Hf Hf Hf O O O O O O Ga Ga Ga Sc Ga Sc Sc O O Sc O O O O", "tags": "00111000011111000101011110011001010101110110101111110011011000000000001111222222211212111121222212111111212122222222212111122221112212121111211111111111111111111111", "positions_angstrom": [[10.264, 2.8, 5.701], [2.263, 7.018, 7.245], [4.081, 9.056, 10.166], [7.14, 10.255, 12.525], [3.757, 6.546, 10.981], [3.798, 2.827, 8.49], [10.419, 5.594, 7.74], [8.931, 3.667, 6.209], [3.517, 6.931, 6.242], [0.809, 9.953, 18.564], [4.759, 1.209, 10.387], [3.864, 2.533, 10.066], [9.55, 9.004, 10.053], [9.784, 10.369, 18.042], [2.628, 7.058, 8.826], [5.298, 7.05, 8.066], [6.586, 6.3, 8.658], [7.87, 3.496, 12.592], [7.691, 7.498, 8.723], [0.573, 0.11, 11.346], [1.378, 5.684, 7.062], [8.889, 2.379, 11.886], [7.214, 3.473, 14.074], [9.15, 2.582, 10.274], [8.021, 1.039, 12.09], [4.754, 1.205, 6.549], [3.985, 2.627, 6.886], [6.342, 9.775, 11.181], [10.29, 2.36, 12.772], [5.816, 10.239, 8.519], [1.142, 0.468, 6.331], [2.42, 3.049, 13.6], [9.658, 3.0, 8.771], [0.92, 7.711, 15.143], [2.437, 2.69, 6.337], [10.198, 10.613, 14.913], [10.167, 6.987, 8.517], [7.604, 6.456, 14.365], [4.464, 3.886, 10.718], [8.754, 7.245, 15.187], [7.506, 3.908, 5.423], [2.195, 10.562, 17.891], [5.248, 10.189, 10.066], [3.308, 9.922, 7.641], [8.134, 6.392, 12.876], [5.055, 7.336, 6.479], [0.604, 9.486, 10.222], [9.088, 7.576, 9.513], [6.183, 5.794, 10.163], [6.011, 10.557, 13.718], [2.967, 0.352, 13.175], [4.902, 5.402, 11.093], [1.452, 8.335, 6.737], [1.031, 9.946, 8.737], [3.07, 7.783, 10.194], [2.43, 2.275, 10.732], [5.306, 8.948, 6.255], [1.637, 8.325, 10.731], [5.086, 5.257, 12.711], [5.923, 6.235, 5.613], [10.247, 4.506, 8.923], [1.723, 9.815, 7.316], [6.281, 4.722, 6.184], [6.855, 5.044, 7.674], [4.933, 3.802, 6.256], [8.547, 2.899, 7.592], [9.44, 5.187, 6.519], [0.447, 2.175, 8.186], [0.943, 2.064, 6.616], [4.836, 10.209, 7.213], [1.664, 7.196, 13.765], [9.594, 6.298, 12.184], [0.493, 5.878, 19.853], [1.669, 1.435, 12.307], [0.554, 6.892, 23.376], [0.549, 9.333, 23.437], [9.304, 2.945, 23.014], [2.3, 6.941, 21.417], [4.05, 6.89, 23.374], [2.301, 1.693, 21.433], [2.3, 8.187, 23.006], [3.893, 4.322, 13.958], [6.153, 7.132, 14.605], [9.3, 9.666, 21.624], [4.304, 10.75, 15.826], [5.803, 2.945, 23.015], [4.276, 2.989, 19.248], [5.785, 1.5, 19.158], [9.202, 5.196, 17.908], [2.279, 6.849, 19.235], [5.798, 6.945, 21.416], [5.604, 2.414, 17.159], [0.553, 5.528, 21.899], [2.301, 4.411, 21.618], [7.552, 9.334, 23.439], [0.551, 4.09, 23.433], [7.672, 0.427, 19.625], [9.301, 8.189, 23.007], [5.684, 10.262, 18.074], [5.777, 5.258, 17.827], [3.904, 8.281, 15.989], [4.165, 4.925, 15.868], [4.009, 5.837, 19.783], [9.202, 6.801, 19.336], [4.051, 10.78, 21.915], [9.784, 2.361, 17.204], [9.304, 6.941, 21.42], [0.636, 4.031, 17.569], [7.552, 10.781, 21.917], [5.803, 4.416, 21.62], [7.552, 1.648, 23.392], [2.302, 2.943, 23.015], [0.551, 10.78, 21.916], [9.305, 4.411, 21.616], [7.554, 5.528, 21.896], [0.554, 1.646, 23.392], [4.049, 9.332, 23.435], [9.381, 1.706, 19.158], [4.052, 1.646, 23.39], [0.201, 7.392, 12.837], [4.0, 0.586, 19.822], [0.138, 4.632, 15.668], [2.488, 3.182, 17.529], [5.802, 9.67, 21.628], [7.555, 4.09, 23.43], [5.802, 1.697, 21.433], [5.8, 8.188, 23.006], [1.513, 5.939, 17.58], [7.687, 9.358, 18.056], [3.949, 8.056, 18.623], [4.051, 5.527, 21.898], [2.3, 9.666, 21.624], [7.469, 5.673, 19.763], [9.302, 1.692, 21.434], [0.704, 0.497, 19.837], [7.549, 6.893, 23.37], [2.159, 5.627, 13.828], [2.507, 1.894, 19.288], [7.498, 8.17, 19.671], [0.564, 2.942, 19.334], [4.051, 4.088, 23.431], [5.719, 6.992, 19.295], [6.021, 1.187, 15.547], [5.12, 6.804, 16.204], [5.622, 2.996, 14.261], [2.89, 8.098, 13.359], [9.127, 6.528, 10.697], [8.149, 9.158, 13.099], [10.315, 4.914, 12.363], [7.419, 4.892, 14.863], [3.979, 9.614, 17.392], [9.177, 1.208, 15.869], [4.361, 3.81, 17.501], [0.67, 4.065, 13.833], [7.481, 4.496, 18.281], [4.007, 9.577, 14.108], [10.296, 6.617, 16.365], [9.223, 7.888, 17.691], [6.39, 7.75, 17.436], [9.73, 8.904, 14.167], [7.61, 2.84, 18.99], [7.636, 10.714, 16.401], [0.99, 8.437, 19.025], [7.89, 2.286, 14.959]]}, "run_times": ["melt and quench of 2 cells with the learned potential PET-MAD, 64 runs (164 atoms): 2,582 to 6,351 s each on 4 vCPUs (AMD EPYC, Intel Xeon).", "r²SCAN relaxation, 127 runs (164 atoms): 113 to 1,102 s each on 16 vCPUs (AMD EPYC, Intel Xeon).", "HSE06 single point, 4 runs (164 atoms): 692 to 893 s each on 16 vCPUs (AMD EPYC, Intel Xeon)."]}